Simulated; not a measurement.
{"material": "amorphous Co₅₅Nb₂₀Si₁₅Hf₁₀", "nominal_atomic_percent": {"Co": 55.0, "Hf": 10.0, "Nb": 20.0, "Si": 15.0}, "how_its_cells_were_made": "The learned potential PET-OMat-S 1.0 cooled 4 melts of about 100 atoms (starting temperature 2300 to 2600 K) at 25 to 28 K/ps, with its pressure corrected to DFT's, to 45% of their starting temperature, and then to 300 K in a few ps. VASP, in r²SCAN at one k-point, with collinear spin from a ferromagnetic start, then relaxed each glass's atoms and volume at 0 K. So fast a quench leaves more disorder than a real glass has, and the composition may really crystallise or unmix.", "cell": "Number 4 of 4. One cell's values scatter about the glass's.", "atoms_in_the_cell": {"Co": 56, "Hf": 10, "Nb": 20, "Si": 15}, "structure": {"method": "A learned potential's quench, relaxed in r²SCAN by VASP.", "cubic_cell_side_angstrom": 11.001, "positions_angstrom": {"Co": [[0.08, 2.99, 10.34], [9.11, 10.88, 3.06], [3.98, 5.47, 6.12], [0.37, 0.4, 3.69], [1.86, 1.59, 5.72], [4.29, 10.12, 3.99], [3.38, 7.93, 9.98], [8.53, 4.33, 3.53], [2.56, 0.86, 10.02], [7.53, 3.37, 7.7], [10.11, 7.79, 6.12], [1.36, 9.71, 10.14], [1.2, 7.3, 9.2], [1.54, 9.56, 2.77], [5.9, 10.42, 8.52], [3.29, 8.15, 3.15], [6.04, 9.68, 5.83], [2.75, 5.65, 10.66], [7.37, 8.38, 9.6], [10.79, 0.75, 9.34], [8.5, 8.41, 2.4], [1.85, 10.9, 7.9], [5.15, 2.84, 2.41], [6.4, 2.08, 0.42], [7.6, 2.69, 5.3], [6.93, 7.3, 0.82], [3.94, 4.22, 8.48], [10.8, 7.47, 1.9], [9.88, 10.4, 5.55], [8.94, 5.99, 1.56], [5.27, 9.16, 1.82], [7.71, 7.29, 7.28], [4.64, 3.9, 0.17], [1.4, 4.78, 8.66], [2.76, 8.65, 7.67], [9.37, 1.23, 0.53], [10.48, 5.23, 5.46], [1.47, 6.88, 6.66], [6.37, 3.81, 9.54], [3.58, 3.28, 4.47], [6.72, 10.31, 3.43], [3.7, 1.69, 0.9], [5.98, 6.77, 5.61], [1.26, 2.68, 3.6], [8.77, 1.35, 6.98], [9.49, 6.64, 3.83], [7.14, 6.45, 3.17], [5.67, 3.73, 6.28], [8.65, 3.32, 10.16], [1.94, 6.24, 2.05], [6.31, 1.31, 7.02], [9.43, 9.93, 9.96], [10.4, 9.01, 3.77], [5.18, 0.04, 10.75], [9.34, 3.69, 1.19], [9.59, 7.68, 8.85]], "Hf": [[7.53, 10.22, 0.81], [1.65, 4.29, 5.95], [10.06, 3.39, 7.96], [7.79, 1.16, 9.35], [0.0, 5.61, 10.76], [8.12, 5.77, 9.43], [1.17, 1.42, 1.0], [8.26, 9.81, 7.51], [0.06, 4.69, 2.86], [1.51, 9.86, 5.39]], "Nb": [[4.72, 1.88, 9.18], [5.77, 4.58, 3.94], [10.04, 2.51, 5.05], [5.46, 1.45, 4.67], [6.85, 4.58, 1.14], [3.19, 9.98, 0.96], [5.22, 6.11, 10.03], [3.73, 7.97, 5.58], [1.03, 7.12, 4.25], [1.79, 2.31, 8.23], [7.56, 2.0, 2.76], [2.9, 3.96, 2.03], [8.07, 8.42, 4.87], [2.95, 0.98, 3.35], [10.65, 9.85, 1.09], [4.04, 10.85, 6.73], [0.16, 9.18, 7.99], [8.16, 5.2, 5.97], [4.55, 6.61, 1.66], [5.41, 8.15, 7.94]], "Si": [[1.59, 7.79, 0.44], [5.39, 8.72, 10.64], [3.34, 5.76, 3.93], [10.97, 0.79, 6.95], [5.98, 5.47, 7.66], [2.53, 3.35, 10.44], [3.11, 6.37, 8.22], [5.72, 8.16, 3.74], [10.14, 2.01, 2.57], [5.35, 0.51, 2.04], [3.68, 10.06, 9.23], [3.85, 2.57, 6.67], [7.85, 0.33, 5.1], [9.13, 7.85, 0.12], [10.62, 6.04, 7.75]]}}, "density": {"method": "The volume that VASP's r²SCAN gave after the learned potential's quench.", "known_error": "Against 31 measured amorphous metals it was 3% high on average, and its root-mean-square error in a change was 9%.", "g_per_cm3": 9.19}}